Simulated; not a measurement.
{"guest": "C", "face": "γ-TiAl(110)", "about": "C in place of Ti, from the face inwards. That bears on whether it gathers at the face of a growing film of TiAl, or is buried in it. The face was cut from the crystal with a = 2.81, c = 4.06 Å, with Al outermost. Its indices are those of the usual four-atom cell, whose a is √2 times that one. In r²SCAN+rVV10 a thinner clean slab has a lower magnetic state, which isn't used.", "method": "Plane-wave PAW DFT in VASP 6.6.1, with its usual datasets at 450 eV. rev-vdW-DF2 made the structures, from the proposals of the learned potential PET-MAD. RPBE, BEEF-vdW and r²SCAN+rVV10 are single points on those, with all lengths scaled to each one's own lattice. The face is an ideal one, in a small cell with no other defect, and energies are electronic unless they say otherwise. The slab is Al30Ti24, 11.2 Å thick with its lowest 18 atoms held, in a cell of 0.68 nm² by 24.7 Å. Its k-mesh is 3×3 for structures and 4×4 shifted for energies, which are extrapolated from a Gaussian smearing of 0.2 eV, and have a dipole correction. The slab's runs have no spin, and each state was tested for a magnet from one start in rev-vdW-DF2. Against rev-vdW-DF2's, lengths are +1.2% in RPBE, +0.4% in BEEF-vdW, +0.0% in r²SCAN+rVV10. The guest is counted from CH4 less 2 H2, in the gas, and the atom that it replaces from solid Ti, which needn't be in equilibrium with this compound.", "search": "One Ti atom was replaced in each of 2 of its planes. At each site, PET-MAD relaxed 32 starts up to 1.5 Å off the site, and DFT the lowest one or two that stayed within 2.4 Å of it and left the other atoms on theirs. Any structure in which whole planes of the film had slid was set aside, even if lower, since these values are for the unfaulted film. The guest may be lower between the atoms, on top of the face, or where a neighbour has filled the site, none of which is sought here, and nor is any barrier.", "known_errors": ["Our check against measurements, mostly quoted ones, had only lone atoms in pure metals, with no halogen and only two on a lattice site. It added the interstitials' zero-point energies. For the deepest H's energy against the enthalpy of solution in the bulk, in 14 cases (H), rev-vdW-DF2 was off by a mean 0.11 eV (24% of their mean size), and by 21% in the changes between them, which met our mark. The first figure is 42% in RPBE, 52% in BEEF-vdW and 23% in r²SCAN+rVV10. For the face's state against the deepest, beside the enthalpy of segregation, in 15 cases (C, S, Si and H), rev-vdW-DF2 was off by a mean 0.29 eV (23% of their mean size), and by 56% in the changes between them, which missed our mark. The first figure is 25% in RPBE, 25% in BEEF-vdW and 30% in r²SCAN+rVV10. Those on a lattice site were off by 0.70 eV (50%) and 0.75 eV (79%), against measurements that we had marked beforehand as weak.", "In random samples, the differences between a case's states and tops moved by a mean 0.01 eV (1% of their mean size) and at most 0.10 eV, in 174 cases, with two more k-points each way in rev-vdW-DF2. Lone atoms' formation energies then moved by a mean 0.01 eV (1% of their mean size) and at most 0.14 eV, in 171 cases. The Bader charges' grid wasn't tested.", "Our DFT code, a second code with its own datasets, differed on the energies between states and tops by a mean 0.02 eV (1% of their mean size) and at most 0.14 eV, in 122 cases, and in r²SCAN+rVV10 by a mean 0.02 eV (1% of their mean size) and at most 0.15 eV, in 122 cases. It didn't repeat the formation energies.", "On lattice sites, a larger slab moved those differences in rev-vdW-DF2 by a mean 0.11 eV (13% of their mean size) and at most 0.53 eV, in 18 cases, and the formation energies by a mean 0.09 eV (5% of their mean size) and at most 0.59 eV, in 20 cases.", "Between the atoms, a larger slab moved those differences in rev-vdW-DF2 by a mean 0.08 eV (4% of their mean size) and at most 0.37 eV, in 9 cases, and the formation energies by a mean 0.05 eV (4% of their mean size) and at most 0.20 eV, in 9 cases.", "With three times the starts, on the same potential, 1 of 119 states and 1 of 15 tops were new or over 0.05 eV lower."], "sites": [{"site_under_the_outermost_atoms_Å": 1.3, "the_guest_lies": "beside or over the vacancy, rather than in it", "formation_energy_eV": {"rev-vdW-DF2": 2.68, "RPBE": 3.18, "BEEF-vdW": 2.99, "r²SCAN+rVV10": 3.16, "range": "0.50 eV, 17% of their mean size", "signs": "agree"}, "energy_over_that_at_4.2_Å_eV": {"rev-vdW-DF2": 0.16, "RPBE": 0.28, "BEEF-vdW": 0.18, "r²SCAN+rVV10": 0.33, "range": "0.17 eV, 72% of their mean size", "signs": "agree"}, "in_rev-vdW-DF2": {"move_off_the_site_Å": 1.86, "height_over_the_clean_face's_outermost_atoms_Å": -2.57, "nearest_neighbours_Å": {"Ti": [2.0, 2.07, 2.14], "Al": [2.03, 2.04]}, "bader_charge_e": -2.28, "largest_move_of_a_film_atom_Å": 0.65, "it_and_its_neighbours_Å": "C 0.00 0.00 -2.57; Ti 0.48 -1.24 -1.08; Al -1.92 -0.67 -2.62; Al 1.92 0.68 -2.60; Ti -0.44 1.30 -4.12; Ti 0.46 -1.38 -4.15"}}, {"site_under_the_outermost_atoms_Å": 4.2, "the_guest_lies": "beside or over the vacancy, rather than in it", "formation_energy_eV": {"rev-vdW-DF2": 2.52, "RPBE": 2.9, "BEEF-vdW": 2.8, "r²SCAN+rVV10": 2.83, "range": "0.38 eV, 14% of their mean size", "signs": "agree"}, "in_rev-vdW-DF2": {"move_off_the_site_Å": 1.8, "height_over_the_clean_face's_outermost_atoms_Å": -5.4, "nearest_neighbours_Å": {"Ti": [2.01, 2.01, 2.18], "Al": [2.02, 2.03]}, "bader_charge_e": -2.24, "largest_move_of_a_film_atom_Å": 0.09, "it_and_its_neighbours_Å": "C 0.00 0.00 -5.40; Ti 0.43 -1.26 -6.91; Ti -0.52 1.46 -4.12; Al -1.93 -0.60 -5.47; Al 1.89 0.72 -5.47; Ti -0.48 1.44 -6.96"}}], "doubts": ["Some of these results are doubtful; see the notes after them."], "notes_on_the_results": {"doubts": ["The state at 1.3 Å isn't the lowest that was found. A structure with one of the film's atoms moved by over 1.5 Å lies 0.80 eV lower, in rev-vdW-DF2 on the structures' mesh, and such structures weren't sought for themselves."]}, "run_times": ["rev-vdW-DF2 single points on a crystal at several volumes in VASP, 2 runs (2 atoms): 267 to 539 s each on 16 vCPUs (AMD EPYC, Intel Xeon).", "RPBE single points on a crystal at several volumes in VASP, 2 runs (2 atoms): 44 to 63 s each on 16 vCPUs (AMD EPYC).", "BEEF-vdW single points on a crystal at several volumes in VASP, 2 runs (2 atoms): 256 to 542 s each on 16 vCPUs (AMD EPYC, Intel Xeon).", "r²SCAN+rVV10 single points on a crystal at several volumes in VASP, 2 runs (2 atoms): 143 to 160 s each on 16 vCPUs (AMD EPYC).", "a search with the learned potential PET-MAD, 3 runs (54 atoms): 42 to 126 s each on 16 vCPUs (AMD EPYC, Intel Xeon).", "rev-vdW-DF2 relaxation of a slab in VASP, with the learned potential PET-MAD choosing the steps, 6 runs (54 atoms): 562 to 1,278 s each on 16 vCPUs (AMD EPYC, Intel Xeon).", "rev-vdW-DF2 single point on a slab in VASP, with Bader's charges by critic2, 4 runs (54 atoms): 598 to 651 s each on 16 vCPUs (AMD EPYC, Intel Xeon).", "RPBE, BEEF-vdW and r²SCAN+rVV10 single points on a slab in VASP, 3 runs (54 atoms): 2,292 to 2,941 s each on 16 vCPUs (AMD EPYC).", "rev-vdW-DF2 test for spin in VASP, 3 runs (54 atoms): 1,436 to 1,509 s each on 16 vCPUs (AMD EPYC, Intel Xeon).", "rev-vdW-DF2 relaxation of a molecule, and its single points in four functionals, in VASP, 2 runs (2 to 5 atoms): 132 to 153 s each on 16 vCPUs (AMD EPYC)."]}